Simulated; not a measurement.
{"defect": "a dangling bond on Si, backed by three Si (a centre of the Pb family)", "passivant": "As in place of the Si", "place": "0.9 Å into the Si from interface 1, Si(001) under SiO₂", "stack": "SiO₂ on Si(001) (model 3)", "series": ["one dangling bond's passivants (at H106, a dangling bond on Si, backed by three Si (a centre of the Pb family)) in a stack of SiO₂ on Si(001) (model 3), by the passivant", "As in place of the X (X is the site's own atom), at the dangling bond that H106 leaves in a stack of SiO₂ on Si(001) (model 3), and in stacks of the same bonding, by the channel's share of Ge"], "model": "The clean cell has 208 atoms and is 10.9 × 10.9 Å in the plane. It repeats 18 Å of Si and 12 Å of amorphous SiO₂, with no vacuum. In the plane the Si has r²SCAN's lattice constant (a = 5.444 Å). The film is one small, fully bonded network of about 2.2 g/cm³, which stands in for the glass. The channel's atoms with one, two and three bonds to O number 2, 5 and 2 at interface 1, and 2, 5 and 0 at interface 2. The cell is one of 48 networks that were annealed by switching bonds under a model of springs, with six H atoms on chosen sorts of site. The learned potential PET-MAD relaxed the lowest, and r²SCAN chose among eight for a low energy, a clean gap, a small field in the channel and a usual density. The cell was aged until 47 anneals and pushes with PET-MAD proposed nothing that r²SCAN put 0.01 eV lower. r²SCAN then relaxed its atoms and its period. A real interface has many local structures, and this is only one. The disorder of so small a cell leaves a built-in field of about 0.5 V/nm in the film, in HSE06, which shifts its levels with depth.", "method": "Plane-wave PAW DFT in our DFT code, with waves that fade out about a cutoff of 510 eV and end at 561, the one k-point (¼, ¼, ¼) and 0.01 eV of Gaussian smearing. The meta-GGA r²SCAN and the screened hybrid HSE06 each relaxed all the atoms, at a fixed lattice. The learned potential PET-MAD, which knows no charge, relaxed 10 starts of the bare defect and 15 with the passivant, and proposed their forms. Rough neutral single points, and then the relaxed states' orbitals, suggested which charges could be stable with the Fermi level between about -1.6 and 2.7 eV on HSE06's scale below. No charge past ±4 was tried, nor past ±2 in a cell that differs from the clean one only by an O atom or an added H. r²SCAN relaxed the likeliest forms, and any that were built by rule, with the charge +1, 0 or −1 when bare and 0, −1 or −2 with the passivant. HSE06 relaxed the lowest of them, and further starts. Each charge's lowest state was then solved again with a free spin and a search for lower electronic states. A charge counts only if it stays at the defect, and its periodic images are removed by this study's own solution of Komsa and Pasquarello's model for layered dielectrics. The single points are only of the charges that HSE06 holds. So small a cell can't show a shallow level. A layer's band edges are calculated apart, in the same functional on a k-mesh, and lined up by the potential at its inner atoms. They are the bulk material's, and lack a thin layer's confinement, though a monolayer's are those of the lone sheet. A crystal's have r²SCAN's shift from spin–orbit coupling, which nothing else has, and a glass's lie in the tails of its bands. No energy has vibrations or temperature.", "known_errors": "Against 10 measured activation energies of H₂'s reaction with dangling bonds and of the H's loss, with zero-point terms, HSE06 was 0.35 eV off on average (16% of their size). That missed our marks, but beat predicting no change between like cases. The others' mean misses were: HISS 0.36 eV (17%), r²SCAN 0.39 eV (18%). At the Si and Ge of a channel, its barriers counted from H₂ in the gas were on average 0.33 eV too low (21%), and its energies to free an H atom 0.48 eV too high (18%). Some of the measured barriers count from H₂ dissolved in the oxide, which could move that first error by 0.1 eV (6%) either way. Those are all in Si, SiGe, SiC or SiO₂, and no other material's, passivant's or step's energy was checked. r²SCAN's anharmonic X–H stretches were on average 2.6% from 12 measured ones, some of them on free surfaces. That failed our check, as it did no better between like cases than predicting no change. Against 10 measured levels of dangling bonds at Si and SiC under SiO₂, HSE06 was 0.58 eV off on average (28% of the gap). That failed our check, as it did no better between like cases than predicting no change. On Si its +1/0 levels were on average 0.31 eV too low (28%), and its 0/−1 levels 0.13 eV too high (12%). On SiC those of a C adatom over a second-layer C, which may not be the measured centre, were 2.01 eV too high (62%). Against 46 measured levels of main-group defects in bulk crystals, placed in the middle of such stacks' channels, HSE06 gave a value for 43, and was 0.13 eV off on average (7% of the gap). That missed our marks, but beat predicting no change between like cases. Against 24 measured levels of transition metals placed likewise, HSE06 was 0.18 eV off on average (13% of the gap). That passed our check. Against 9 measured levels in insulators, which are less surely assigned, HSE06 gave a value for 7, and was 0.54 eV off on average (8% of the insulator's calculated gap), mostly too low. That missed our marks, but beat predicting no change between like cases. Against 36 measured valence offsets at insulators, HSE06 was 0.73 eV off on average (36% of their size), mostly too low. That missed our marks, but beat predicting no change between like cases. HSE06's isotropic hyperfine couplings were a median of 22% from 9 measured ones. That missed our marks, but beat predicting no change between like cases. This stack's HSE06 barrier for holes from Si into amorphous SiO₂, as a mean over its interfaces, is 0.69 eV (15%) under the median of 4 laboratories' measurements. This stack's HSE06 barrier for electrons from the valence edge of Si into amorphous SiO₂, as a mean over its interfaces, is 0.55 eV (13%) under the median of 2 laboratories' measurements. A 4×4 k-mesh moved r²SCAN's formation energies of seven defects by up to 0.03 eV (about 1%) in a stack on Si that is 12 Å wide, and a Si vacancy's by 0.18 eV (about 5%) in one of 11 Å. The search for forms had one round unless the method says two, and it can miss a lower one, above all in a glass. After one round, a harder search put some charge over 0.1 eV lower in r²SCAN in 18 of 70 random defects, by 0.55 eV on average (19% of those formation energies) and up to 1.3. After two, a third round did so in 8 of 50 others, by 0.47 eV on average (23% of those formation energies) and up to 1.0. A state with fewer than two unpaired electrons had our DFT code's light search for lower electronic states, and its standard one lowered none of 180 such states. In 139 defects, VASP's r²SCAN levels on the same structures differed by 0.02 eV on average (0.8% of the first layer's HSE06 gap). In 73 cases drawn at random, a wider search from another seed found a passivated form over 0.1 eV lower in r²SCAN for 21, by up to 3.44 eV (74% of its binding energy). In 69 cases, VASP's r²SCAN binding energy on the same structures differed by 0.03 eV on average (0.5%).", "notes": ["Bare: At a level outside the gap of Si, one of the two charges would in time give its carrier to those bands. It stays at the defect here, since this thin cell's gap is wider or its own atoms hold it.", "With the passivant: Other charges were tried only in r²SCAN, which gave none that HSE06 took up. This cell can't show a shallow level."], "conventions": "Edges, levels and orbitals count from each functional's own valence edge of Si, where that layer comes nearest to the bare defect. A built-in field makes that edge vary with depth, which moves any energy that changes the charge. A binding energy is what it takes to remove the passivant, and a reaction energy is negative where passivation gives energy off. A solid element has its r²SCAN structure, with rVV10 for As, a dense k-mesh, and no spin unless it's Cr, Mn, Fe, Co or Ni. An energy at an edge or at mid-gap has the Fermi level there in Si, and each defect in its lowest held charge. Atoms keep their numbers in the clean stack, added ones follow those, and z runs across the layers. Each near atom is at its periodic image nearest the defect, so a bond may cross the cell's edge. An IAO charge is an atom's charge in our DFT code's intrinsic atomic orbitals.", "band_edges_eV": {"HSE06": {"Si": {"valence": 0.0, "conduction": 1.13}, "amorphous SiO₂": {"valence": -3.42, "conduction": 4.05}}, "HISS": {"Si": {"valence": 0.0, "conduction": 1.41}, "amorphous SiO₂": {"valence": -3.92, "conduction": 4.62}}, "TASK": {"Si": {"valence": 0.0, "conduction": 1.0}, "amorphous SiO₂": {"valence": -3.24, "conduction": 5.26}}, "r²SCAN": {"Si": {"valence": 0.0, "conduction": 0.76}, "amorphous SiO₂": {"valence": -2.85, "conduction": 3.52}}, "G₀W₀ from HSE06, in the bulk crystal, on HSE06's scale, with no like correction to the defect's levels": {"known_error": "G₀W₀'s edges aren't shown to be better than the hybrids'. It has no vertex terms or vibrations, its gap of Si is 1.41 eV, or 26% over the 1.12 measured at room temperature, and a start from r²SCAN made seven crystals' gaps 6 to 15% narrower.", "Si": {"valence": -0.55, "conduction": 0.86}}}, "reaction_energy_at_mid-gap_eV": {"exchanging atoms with grey As and Si": {"HSE06": -1.54, "HISS": -1.62, "r²SCAN": -1.5}}, "effect on the gap of Si": {"bare, it has a deep level in the gap; with the passivant, it is neutral across the gap": ["HSE06", "HISS", "r²SCAN"]}, "lowest_held_charges_as_the_Fermi_level_rises_through_that_gap": {"bare": {"HSE06": ["0", "−1"], "HISS": ["+1", "0", "−1"], "TASK": ["0", "−1"], "r²SCAN": ["0", "−1"]}, "passivated": {"HSE06": ["0"], "HISS": ["0"], "r²SCAN": ["0"]}}, "charge_transition_levels_eV": {"bare": {"+1/0": {"HSE06": -0.01, "HISS": 0.08, "TASK": -0.31, "r²SCAN": -0.15}, "0/−1": {"HSE06": 0.85, "HISS": 1.19, "TASK": 0.57, "r²SCAN": 0.59}}, "passivated": "No deep level was found."}, "agreement_of_the_functionals": {"all_give_the_reaction_with_the_elements_one_sign": true, "all_give_one_effect_on_the_gap": true}, "bare_at_mid-gap_in_HSE06": [{"charge": "0", "net_spin_moment_mu_B": 1, "atoms": [{"atom": "Si100", "bonds_angstrom": {"Si105": 2.3, "Si92": 2.311, "Si93": 2.343}, "bond_angles_degrees": [102.0, 113.5, 113.9], "iao_charge": -0.08, "iao_charge_in_the_clean_stack": 0.04}], "largest_move_of_a_host_atom_angstrom": {"within 5 Å": 0.04, "beyond": 0.02}, "hirshfeld_spins": {"Si100": 0.57}, "hyperfine_couplings_MHz": [{"atom": "Si100", "isotope": "Si-29", "isotropic": -283.9, "principal_values": [-422.6, -215.1, -214.2]}, {"atom": "Si103", "isotope": "Si-29", "isotropic": -29.8, "principal_values": [-42.0, -24.3, -23.2]}, {"atom": "Si84", "isotope": "Si-29", "isotropic": -27.3, "principal_values": [-38.1, -22.2, -21.5]}, {"atom": "Si105", "isotope": "Si-29", "isotropic": 20.3, "principal_values": [10.5, 24.2, 26.2]}], "localised_orbitals": [{"eV": 1.25, "spin": "down", "filling": 0.0, "share_on_the_near_atoms": 0.77, "largest_shares": {"Si100": 0.42}}], "included_correction_for_periodic_images_eV": 0.0}], "passivated_in_HSE06": [{"charge": "0", "net_spin_moment_mu_B": 0, "atoms": [{"atom": "As209", "bonds_angstrom": {"Si105": 2.343, "Si92": 2.374, "Si93": 2.41}, "bond_angles_degrees": [94.8, 104.5, 104.7], "iao_charge": -0.2}], "new_bonds_angstrom": {"Si92–As209": 2.37, "Si93–As209": 2.41, "Si105–As209": 2.34}, "largest_move_of_a_host_atom_angstrom": {"within 5 Å": 0.11, "beyond": 0.09}, "included_correction_for_periodic_images_eV": 0.0, "near_atoms_angstrom": {"As209": [0.0, 0.0, 0.0], "Si105": [1.5, -1.23, 1.31], "Si92": [-0.97, -1.6, -1.46], "Si93": [1.71, 1.07, -1.32], "O174": [2.13, 0.03, 2.18], "O200": [0.86, -2.23, 2.45], "O107": [-2.8, 1.97, -0.9], "Si82": [0.36, 2.49, -2.62], "Si83": [-2.39, -0.37, -2.86], "Si99": [-2.04, -3.23, -0.13], "O190": [-2.78, -2.6, 1.18], "O108": [-1.51, 3.7, 0.23], "Si103": [3.05, -2.66, 0.24], "Si84": [0.45, -2.91, -2.81], "Si101": [3.41, 2.23, -0.09], "Si87": [3.04, -0.28, -2.75], "Si135": [1.8, 0.61, 3.67]}}], "charges_tried_and_not_held_with_the_passivant": {"r²SCAN": {"−1": "an electron lay in the stack's own empty states, wholly or in part", "−2": "an electron lay in the stack's own empty states, wholly or in part"}}, "run_times": ["r²SCAN relaxation in our DFT code, 4 runs (207 to 208 atoms): 37 to 98 s each on 16 vCPUs (AMD EPYC).", "search of the defect's forms with the learned potential PET-MAD, 2 runs (207 atoms): 235 to 245 s each on 16 vCPUs (AMD EPYC).", "r²SCAN single point with a search for lower states in our DFT code, 4 runs (207 to 208 atoms): 67 to 292 s each on 16 vCPUs (AMD EPYC).", "r²SCAN rough single points on the proposed forms in our DFT code, 2 runs (207 atoms): 13 to 76 s each on 16 vCPUs (AMD EPYC, Intel Xeon).", "HSE06 relaxation in our DFT code (208 atoms): 17 s on one H200.", "HSE06 single point with a search for lower states in our DFT code, 4 runs (207 to 208 atoms): 24 to 36 s each on one H200.", "HSE06 relaxation in our DFT code, 3 runs (207 atoms): 138 to 348 s each on 16 vCPUs (AMD EPYC).", "HISS single point with a search for lower states in our DFT code, 4 runs (207 to 208 atoms): 42 to 53 s each on one H200.", "TASK single point with a search for lower states in our DFT code, 4 runs (207 to 208 atoms): 72 to 153 s each on 16 vCPUs (AMD EPYC).", "r²SCAN relaxation in our DFT code, 4 runs (207 atoms): 10 to 16 s each on one H100.", "r²SCAN single point with a search for lower states in our DFT code (207 atoms): 10 s on one H100.", "HSE06 relaxation in our DFT code (207 atoms): 14 s on one H100.", "HSE06 single point with a search for lower states in our DFT code (207 atoms): 27 s on one H100.", "HISS single point with a search for lower states in our DFT code (207 atoms): 44 s on one H100."]}